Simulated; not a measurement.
{"formula": "ScNi5", "space_group": "F-43m", "property": "orbital make-up of the electronic states", "method": {"name": "r²SCAN, with Löwdin's projections of the states", "program": "our DFT code", "known_error": "In our tests on 61 crystals, our DFT code and VASP agreed within 0.05 eV on a centre and 1 point on a share nine times in ten, but another choice of orbitals often changes a share by 10 to 60% of itself, and typically moves a centre by 0.1 eV, or by 0.3 for an early metal's d and 0.7 for a metal's p."}, "notes": ["Our DFT code projects the states on free atoms' orbitals, made orthogonal by Löwdin's method, and our own script averages over energy, so counts and shares are approximate.", "A shell's centre is the mean energy of the middle 80% of its filled states, over all its element's atoms, and its marks are the means around their 10% and 90% points. Its count includes its share of the bonds, so a formally empty shell has one too.", "Energies are from the Fermi level, and states are counted down to −12 eV, or −17 for Sc 3d. A shell may have gaps between its marks, so its centre is a mean and needn't be a level. Weight in a distant band can pull a mark far out, and the centre too.", "Densities of states are of both spins, and are converged to about 5%, except beside narrow peaks and in dips. Those at the Fermi level are averaged over about 0.1 eV, so beside a steep edge they take in its tail.", "The rest of the states lies in shells that aren't named, such as most elements' outer s, or in no orbital, as between the atoms. Most metals' empty p shells aren't projected on, so their neighbours' counts and shares take in part of that weight.", "The d shell of Sc is wide enough to take in part of the neighbours' states, so its weight in the filled states and at the Fermi level can be too high.", "The remaining notes are on the crystal's structure and ground state.", "r²SCAN can give a metal moments that are too large, or that the real one lacks, and can choose the wrong order."], "caution": "The crystal's structure or ground state is in some doubt; see the notes after the results.", "values": {"filled_shells": {"Sc 3d": {"electrons_per_atom": 2.0, "centre_eV": -2.38, "lower_mark_eV": -4.7, "upper_mark_eV": -0.4}, "Ni 3d": {"electrons_per_atom": 8.8, "centre_eV": -2.04, "lower_mark_eV": -3.7, "upper_mark_eV": -0.6}}, "states_at_the_fermi_level_per_eV_per_atom": 1.06, "mean_states_per_eV_per_atom_in_ranges_from_the_fermi_level": {"−1.5 to 0 eV": 1.99, "−0.3 to 0 eV": 1.2, "0 to 0.3 eV": 0.78, "0 to 1.5 eV": 0.6}, "shares_at_the_fermi_level_percent": {"Ni 3d": 83, "Sc 3d": 7, "the rest": 10}, "states_at_the_fermi_level_per_eV_per_atom_of_its_element": {"Sc 3d": 0.45, "Ni 3d": 1.05}}, "structure": {"cell": {"a": 6.636}, "sites": [["Sc", "4a", 0, 0, 0], ["Ni", "4c", 0.25, 0.25, 0.25], ["Ni", "16e", 0.6238, 0.6238, 0.6238]], "relaxed_in": "r²SCAN", "starting_structure": "a calculated one from the Alexandria database"}, "ground_state": {"method": "r²SCAN", "program": "our DFT code", "energy_above_hull_meV_per_atom": 41, "magnetic_order": "ferromagnetic"}, "notes_on_the_results": {"notes": ["Within 1.5 eV of the Fermi level the density of states, per eV and atom and averaged over about 0.1 eV, is highest (3.23) at −1.10 eV. It stays above half of that from −2.88 to −0.33 eV, which reaches beyond those 1.5 eV. Within 1.5 eV of the Fermi level it is lowest (0.47) at +0.85 eV.", "The remaining notes are on the crystal's structure and ground state.", "Another structure of this formula, a measured one (COD 1523295) in space group P6/mmm, lies 28 meV per atom below the crystal."]}, "run_times": {"this_property": ["Our DFT code, r²SCAN single point with density of states (6 atoms, 9×9×9 k-mesh, 17×17×17 k-mesh for the density of states, spin-polarised): 81 s on 4 vCPUs (AMD EPYC)."]}}